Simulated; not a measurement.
{"formula": "KCu2MnCl6", "space_group": "C2/c", "property": "Bader charges", "method": {"name": "r²SCAN+U+rVV10 (U = 1.7 eV on Mn), with Bader's analysis of the density", "program": "our DFT code", "known_error": "In our tests on over 100 crystals, our DFT code's and VASP's mean charges of an element differed by 0.01 e in the median, and by about 0.3 e at most, in perchlorates, where our DFT code's match a calculation with all the electrons."}, "notes": ["Sites are numbered by element in the order of the structure's list, and are given only where an element's atoms differ by 0.05 e or more.", "A Bader charge is not an oxidation state: in a salt it's usually smaller, and in an alloy it also counts how the atoms share the space.", "Our own script averages the atoms' charges, and gives any maximum of the density on a bond between two like atoms of a non-metal or metalloid to those atoms.", "Electrons between the atoms, as in an electride, count as an atom's unless the density has a maximum there.", "The remaining notes are on the crystal's structure and ground state.", "r²SCAN binds monovalent Cu in halides too weakly against divalent Cu and the metal, by 0.3 to 0.5 eV for each Cu atom in our tests against measurement. So it makes the real CuCl, CuBr and CuI unstable, and halides with less Cu too stable.", "r²SCAN+U+rVV10 can choose the wrong magnetic order, or give one to a crystal that really has none."], "caution": "The crystal's structure or ground state is in some doubt; see the notes after the results.", "structure": {"cell": {"a": 12.923, "b": 11.226, "c": 7.416, "beta": 112.41}, "sites": [["K", "4e", 0, 0.1739, 0.25], ["Cu", "8f", 0.1821, 0.457, 0.2059], ["Mn", "4e", 0, 0.8212, 0.25], ["Cl", "8f", 0.1223, 0.0525, 0.6599], ["Cl", "8f", 0.1242, 0.2799, 0.0195], ["Cl", "8f", 0.1425, 0.4074, 0.4668]], "relaxed_in": "r²SCAN+U+rVV10 (U = 1.7 eV on Mn)", "starting_structure": "a calculated one from the Alexandria database"}, "values": {"mean_charges_e": {"K": 0.86, "Cu": 0.87, "Mn": 1.41, "Cl": -0.67}, "charges_of_unlike_sites_e": {"Cl1": -0.7, "Cl2": -0.7, "Cl3": -0.61}, "mean_basin_volumes_Å3": {"K": 19.7, "Cu": 14.5, "Mn": 13.6, "Cl": 31.0}}, "ground_state": {"method": "r²SCAN+U+rVV10", "program": "our DFT code", "energy_above_hull_meV_per_atom": 95, "magnetic_order": "ferrimagnetic"}, "notes_on_the_results": {"notes": ["The remaining notes are on the crystal's structure and ground state.", "The crystal comes out as a metal with its U, which suits insulators: a U favours moments, and an order of charges or orbitals that would open a gap can be missed."]}, "run_times": {"this_property": ["Our DFT code, r²SCAN+U+rVV10 single point with Bader charges (20 atoms, 224 k-points, spin-polarised): 4.1 min on 16 vCPUs (Intel Xeon)."]}}